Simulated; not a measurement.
{"step": "Al(CH3)2* → Al(CH3)* + CH3*", "covered_by": "CH*, 6 in the cell, or 6.4 a nm²", "face": "NiAl(110)", "about": "Part of a network of reactions for the thermal atomic layer deposition of NiAl on itself. The slab was cut from the crystal at rev-vdW-DF2's lattice (a = 2.881 Å), and is 6.2 Å thick, with its lowest 50% of atoms held and Al and Ni outermost. In rev-vdW-DF2 it had the lowest surface energy of 8 endings of 5 low-index faces that aren't polar, each in its smallest cell, at chemical potentials midway between those of the film's equilibria with its two neighbouring solids. In rev-vdW-DF2's tests of this slab with Cl, CO and an adatom, a finer k-mesh than the energies' moved an energy of adsorption by up to 0.02 eV (1.2%), a wider cell (where the site was the same) by 0.01 eV (1.1%), and more held layers by 0.04 eV (2.9%), where the percentages are of those energies' mean size.", "method": "Plane-wave PAW DFT in our DFT code. rev-vdW-DF2 made the structures and vibrations, from starts that learned potentials proposed, and r²SCAN+rVV10, optB88-vdW and RPBE are single points on those structures. optB88-vdW is close kin to rev-vdW-DF2, so their agreement shows little. RPBE has no dispersion, so it binds large fragments too weakly, to the slab and to each other. A star marks what is adsorbed. Energies are electronic, with no zero-point energy unless they say so. PET-MAD ran with D3 dispersion. The slab is Al32Ni32, with its lowest 32 atoms held, in a cell of 0.94 nm² by 25 Å, with a dipole correction. Its k-mesh is 2×2 shifted for structures and 3×3 for energies, which are extrapolated from a Gaussian smearing of 0.2 eV. Each energy had a search for lower electronic states. rev-vdW-DF2's also tested for a magnet, and the other methods have spin only where it found one. In a bond or a structure the slab's atoms are marked (s) and the layer's (l), and z is from the slab's highest atom under the layer alone. Atoms count as bonded within 1.22 times the sum of their covalent radii plus 0.1 Å, and hollows of different stacking aren't told apart. Wavenumbers are with the slab held still, so by the reduced mass the stretch of a bond to one of its atoms is too low, by up to about half where that atom is much the lighter. The layer is held still too, so the stretch of a heavy atom's bond to one of its light atoms can be several times too low. The layer's copies are spectators, and whatever the equation names is added to them. Every structure has that same count, which stay whole on the slab but are arranged anew, and its energy is taken against the layer alone, as its own search arranged it, which needn't be the lowest way. What is added can squeeze the spectators into the rest of a small cell, which can cost more than on a wide face at this coverage. Only a metal atom that is added, bare or in a complex, may bond to spectators, and not if one of its ligands is their like. Any other bond to one counts as another species, and so as another step. Whether such a layer would form, or last at a process's temperature, isn't tested here. Each reactant and product is at its lowest found, in a cell of its own with the whole layer.", "the_layer_alone_in_rev-vdW-DF2": {"copies_by_their_bonds": {"C to 2 Al and 2 Ni": 4, "C to 1 Al and 2 Ni": 2}}, "search": "The learned potential PET-MAD began 18 scans and 40 guesses with the bonds half made, tried tops in 64 further arrangements of the spectators, and refined the lowest. DFT tried 3 of its lowest paths, and a lower one may exist. Moves between sites, of the spectators too, are taken to be faster than the step.", "known_errors": ["Against 15 barriers of small molecules on Ru, Rh, Ir and NiAl, derived from measurements (three are those of functionals that match molecular beams, one of them RPBE), the mean absolute error was 0.41 eV (46% of the mean size) in rev-vdW-DF2, 0.50 (55%) in r²SCAN+rVV10, 0.35 (39%) in optB88-vdW and 0.16 (18%) in RPBE. On average rev-vdW-DF2 put the 7 from the gas 0.56 eV (77%) too low, the 5 splittings on the surface 0.29 eV (31%) too low and the 3 recombinations 0.28 eV (22%) too high. In rev-vdW-DF2, 29 differences between them of over 0.2 eV (0.87 on average) were 58% off, and 86% had the right sign. So rev-vdW-DF2 missed our pass mark (0.2 eV and 25%, with differences under 50% off and 85% right in sign). RPBE met it. Trends between faces are barely tested. No measured case had a halogen, a precursor or a large ligand, or was on Mo or a silicide.", "In all 26 whole reactions that were checked against tabulated enthalpies (of metal halides, carbonyls and RuO₄), all four methods put the way from the gaseous precursor to the film too far uphill, by a mean 1.6 to 1.9 eV a molecule (47% to 57% of the mean size). Their spread doesn't show this error, and how it's shared among the steps is unknown.", "That check is of clean faces. Among spectators only two values were checked, water's binding among O on Ru and CO's barrier to burning among O on Rh (with 0.44 of a layer, against the measured 0.5), and the mean absolute error was 0.18 eV (20% of the mean size) in rev-vdW-DF2, 0.33 (37%) in r²SCAN+rVV10, 0.18 (21%) in optB88-vdW and 0.27 (30%) in RPBE. These are too few for a pass.", "A lower arrangement may exist. A fragment that is no step's reactant has seldom had such a start.", "Of 161 random states and tops on covered faces, a search twice as long from another seed found one lower by over 0.1 eV for 29 (18%), by 1.12 eV at most, and only a higher one for 25. It found one for 1 of the 2 that had none.", "In 14 random cases with no spin in the narrower cells, VASP's r²SCAN+rVV10 gave the saddles' heights over their two ends within 0.008 eV of this program's on average (1.0% of their mean size), and 0.04 eV at worst."], "outcome": "The top is a saddle that was converged on DFT's forces, with a negative curvature along its mode. DFT relaxations from its two sides gave the structures before and after it. Those could stop at 0.05 eV/Å, so either may be a shelf and no true minimum.", "top_above_the_reactants_eV": {"covered": {"rev-vdW-DF2": 0.46, "r²SCAN+rVV10": 0.55, "optB88-vdW": 0.47, "RPBE": 0.44, "range": "0.11 eV, 23% of their mean size (0.09 eV without RPBE)"}, "clean": {"rev-vdW-DF2": 0.42, "r²SCAN+rVV10": 0.36, "optB88-vdW": 0.45, "RPBE": 0.56}}, "top_above_the_products_eV": {"covered": {"rev-vdW-DF2": 0.22, "r²SCAN+rVV10": 0.49, "optB88-vdW": 0.11, "RPBE": 0.17, "range": "0.38 eV, 154% of their mean size (0.38 eV without RPBE)"}, "clean": {"rev-vdW-DF2": 0.17, "r²SCAN+rVV10": 0.28, "optB88-vdW": 0.09, "RPBE": 0.17}}, "reaction_energy_eV": {"covered": {"rev-vdW-DF2": 0.24, "r²SCAN+rVV10": 0.06, "optB88-vdW": 0.36, "RPBE": 0.27, "range": "0.30 eV, 129% of their mean size (0.30 eV without RPBE)", "signs": "agree"}, "clean": {"rev-vdW-DF2": 0.25, "r²SCAN+rVV10": 0.08, "optB88-vdW": 0.37, "RPBE": 0.39}}, "rise_of_the_top_from_the_clean_face_eV": {"rev-vdW-DF2": -0.19, "r²SCAN+rVV10": -0.02, "optB88-vdW": -0.28, "RPBE": -0.21, "range": "0.26 eV, 149% of their mean size (0.26 eV without RPBE)", "signs": "too near zero to tell"}, "rates": {"about": "By transition-state theory, at kT/h over the highest in free energy of the top and the two sides, with no tunnelling, diffusion or count of equivalent paths. Where two fragments meet, a constant is per site, and is to be multiplied by both coverages. The adsorbate's atoms vibrate harmonically on a rigid slab, with imaginary modes and those under 50 cm⁻¹ raised to that, which understates the entropy of what is loosely bound. They leave out the layer's own vibrations and the entropy of its arrangements.", "°C": [200, 300, 400], "forward": {"rev-vdW-DF2_zero_point_change_to_the_top_eV": 0.0, "rev-vdW-DF2_prefactor_over_the_top_at_300_°C_per_s": "1.5e+12", "log10_rate_constant_per_s": {"rev-vdW-DF2": [7.3, 8.2, 8.8], "r²SCAN+rVV10": [6.3, 7.3, 8.1], "optB88-vdW": [7.2, 8.1, 8.7], "RPBE": [7.5, 8.4, 8.9], "range": [1.2, 1.1, 0.8], "range_without_RPBE": [1.0, 0.9, 0.7]}}, "backward": {"rev-vdW-DF2_zero_point_change_to_the_top_eV": -0.01, "rev-vdW-DF2_prefactor_over_the_top_at_300_°C_per_s": "1.3e+13", "log10_rate_constant_per_s": {"rev-vdW-DF2": [10.8, 11.2, 11.5], "r²SCAN+rVV10": [7.9, 8.9, 9.5], "optB88-vdW": [12.0, 12.2, 12.4], "RPBE": [11.4, 11.7, 11.9], "range": [4.1, 3.3, 2.9], "range_without_RPBE": [4.1, 3.3, 2.9]}}}, "in_rev-vdW-DF2": {"apart": {"Al(CH3)2*": "Al to 2 Al and 2 Ni", "Al(CH3)*": "Al to 2 Al and 1 Ni; Al to a spectator's C (×2)", "CH3*": "C to 1 Al and 2 Ni"}, "along_the_path": {"before": {"eV_against_the_top_on_the_structures_mesh": -0.26, "parting_Al1–C6_Å": 2.01, "bonded": "Al to 2 Al and 2 Ni"}, "top": {"eV_against_the_top_on_the_structures_mesh": 0.0, "parting_Al1–C6_Å": 2.72, "bonded": "Al to 2 Al and 2 Ni; C to 1 Al; Al to a spectator's C"}, "after": {"eV_against_the_top_on_the_structures_mesh": -0.25, "parting_Al1–C6_Å": 3.72, "bonded": "Al to 2 Al and 1 Ni; C to 1 Al; Al to a spectator's C (×2)"}}, "at_the_top": {"bonds_to_the_slab_Å": {"Al1–Ni(s)": [2.35, 2.56], "Al1–Al(s)": [2.69, 2.86], "C6–Al(s)": [2.06]}, "own_bonds_Å": {"Al1–C2": 1.96, "C2–H3": 1.1, "C2–H4": 1.1, "C2–H5": 1.1, "C6–H7": 1.1, "C6–H8": 1.1, "C6–H9": 1.1}, "bader_charge_e": 0.5, "bader_charges_e": {"Al1": 1.91, "C2": -0.7, "H3": 0.0, "H4": 0.0, "H5": 0.0, "C6": -0.72, "H7": -0.01, "H8": 0.02, "H9": -0.0}, "work_function_eV": {"the_layer_alone": 4.4, "with_it": 4.27}, "wavenumbers_cm-1": "68i 32 104 115 123 157 181 205 259 412 543 627 645 659 673 1146 1178 1382 1393 1401 1405 2909 2941 2976 2999 3019 3021", "to_the_nearest_spectators_Å": ["Al1–C(l) 2.26", "Al1–C(l) 3.03", "Al1–C(l) 3.08"], "structure_Å": "Al1 0.00 0.00 1.74; C2 0.51 -0.10 3.63; H3 -0.37 -0.16 4.28; H4 1.10 0.78 3.94; H5 1.13 -0.99 3.80; C6 -1.99 1.70 2.47; H7 -2.29 0.76 2.96; H8 -2.85 2.38 2.57; H9 -1.15 2.15 3.03; Al(s) -1.86 1.71 0.41; Al(s) 1.55 -0.65 -0.36; Ni(s) 0.59 1.65 -0.13; Ni(s) -1.06 -0.57 -0.28; C(l) -1.06 -1.91 1.14; C(l) 1.92 2.26 1.10; C(l) 2.62 -1.48 1.05"}}, "run_times": ["a search for a fragment's layers with the learned potential PET-MAD (84 atoms): 922 s on 16 vCPUs (AMD EPYC).", "anneals by molecular dynamics, and relaxations with a learned potential, and not DFT (76 atoms): 112 s on one shared H100.", "relaxations with a learned potential, and not DFT (76 atoms): 1 s on one shared H100.", "rev-vdW-DF2 relaxation of a slab in our DFT code, 5 runs (76 atoms): 24 to 135 s each on 16 vCPUs (AMD EPYC, Intel Xeon).", "rev-vdW-DF2 single point on a slab in our DFT code, with a search for lower electronic states, 4 runs (76 to 85 atoms): 24 to 669 s each on 16 vCPUs (AMD EPYC, Intel Xeon).", "a search for a fragment's poses with the learned potential PET-MAD (73 atoms): 445 s on 16 vCPUs (AMD EPYC).", "a search for a step's saddles with the learned potential PET-MAD, 2 runs (73 to 85 atoms): 793 to 1,137 s each on 16 vCPUs (AMD EPYC).", "a search for a fragment's poses among spectators with the learned potential PET-MAD (85 atoms): 324 s on 16 vCPUs (AMD EPYC).", "rev-vdW-DF2 search for a saddle and its ends in our DFT code, with the learned potential PET-MAD choosing the steps (85 atoms): 532 s on 16 vCPUs (AMD EPYC).", "r²SCAN+rVV10 single point on a slab in our DFT code, with a search for lower electronic states, 2 runs (76 to 85 atoms): 85 to 91 s each on 16 vCPUs (AMD EPYC).", "optB88-vdW single point on a slab in our DFT code, with a search for lower electronic states, 2 runs (76 to 85 atoms): 40 to 57 s each on 16 vCPUs (AMD EPYC, Intel Xeon).", "RPBE single point on a slab in our DFT code, with a search for lower electronic states, 2 runs (76 to 85 atoms): 23 to 30 s each on 16 vCPUs (AMD EPYC).", "rev-vdW-DF2 force constants of an adsorbate by finite differences in our DFT code, 2 runs (85 atoms): 238 to 1,815 s each on 16 vCPUs (AMD EPYC, Intel Xeon)."]}